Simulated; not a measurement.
{"formula": "Y2SbTe", "space_group": "R3m", "property": "optical response and colour of a metal", "method": {"name": "r²SCAN+rVV10", "program": "dft", "known_error": "In our tests on 21 metals, its reflectance near 633 nm missed the measured one by 4 percentage points in the median, but by 19 to 28 in copper, TiN and AuAl₂, and in an earlier test by 38 in VN."}, "notes": ["The spectrum is that of independent particles, without local fields or spin–orbit coupling. The free electrons' damping isn't calculated, but taken as 0.1 eV. The transitions between bands are smeared by 0.1 eV, and their lifetimes, which would smooth peaks and dips, are left out.", "A reflectance is a flat surface's at normal incidence, and the colour is that of its mirror reflection in daylight. They and ε are means over polarisations. The film is free-standing and has that mean ε, and the sunlight is AM1.5G. The sphere is far smaller than the wavelength, and a value for a range is a mean over photon energy. The dip is the lowest clear local minimum from 390 to 750 nm, and its place is only rough.", "The lowest plasmon is taken as the first energy at which ε₁ rises through zero with an ε₂ under 2, or under 5 if that zero is sharp. The strongest peak of energy loss can lie far higher. Over 8 eV ε₁ often grazes zero, so the plasmon can be many eV wide, and another zero could have counted. Its energy hasn't been tested against measurement."], "structure": {"cell": {"a": 4.271, "c": 22.541}, "sites": [["Y", "3a", 0, 0, 0], ["Y", "3a", 0, 0, 0.1787], ["Sb", "3a", 0, 0, 0.5877], ["Te", "3a", 0, 0, 0.7573]], "relaxed_in": "r²SCAN+rVV10", "starting_structure": "a calculated one from the Alexandria database"}, "values": {"unscreened_plasma_energy_of_free_electrons_eV": 2.92, "least_unscreened_plasma_energy_over_polarisations_eV": 1.67, "polarisation_of_plasmon_and_onset": "across c", "lowest_plasmon_eV": 15.26, "interband_onset_eV": 0.71, "reflectance_percent": {"450 nm": 36, "550 nm": 30, "633 nm": 28, "650 nm": 28}, "permittivity_at_633_nm": {"ε1": 6.3, "ε2": 5.9}, "dip_in_reflectance": {"wavelength_nm": 720, "reflectance_percent": 26}, "interband_ε2": {"0.5 eV": 0.01, "0.75 eV": 1.9, "1 eV": 8.2, "1.25 eV": 14, "1.5 eV": 11, "2 eV": 5.4, "3 eV": 10, "5 eV": 9.1}, "colour_CIELAB": {"L*": 62, "a*": -2, "b*": -8, "C*": 8}, "sunlight_absorbed_by_an_opaque_piece_percent": 64, "daylight_through_a_10_nm_film_percent": 50, "width_of_hyperbolic_range_eV": 0.33, "absorption_of_a_small_sphere_in_water_um2_per_um3": {"400 to 700 nm": 10, "700 to 1350 nm": 8.3}, "mean_interband_ε2_from_800_to_2500_nm": 7.9}, "ground_state": {"method": "r²SCAN+rVV10", "program": "dft", "energy_above_hull_meV_per_atom": 64, "magnetic_order": "none"}, "notes_on_the_results": {"notes": ["The free electrons' plasma energy is 2.92 eV (3.4 across c and 1.7 along c). The plasmon is given for light polarised across c, where the crystal conducts best. That polarisation's ε₁ first rises through zero at 0.83 eV, but with an ε₂ of 4.9 that is too damped to count as a plasmon. With such a loss a zero counts only if its width is under a fifth of its energy, and this one's width is 0.26 eV, which depends on the assumed damping. The lowest zero that is sharp, or has little loss, is the plasmon at 15.26 eV.", "Up to 8 eV, the mean ε₂ of the transitions between bands has local peaks of 14 at 1.3 eV, 10 at 3.0 eV and 11 at 4.1 eV. For light polarised across c, the ε₂ of the transitions between bands first reaches 1 at 0.71 eV. A clear window, in which it stays under 1 just above the plasmon, is looked for only where the plasmon lies under 5 eV.", "At 633 nm, depending on the polarisation, it reflects 26% across c and 30% along c, a contrast of 4 points.", "Between 0.5 and 5 eV, a small sphere of it in water absorbs with its most prominent peak at 0.76 eV, where its cross-section for each volume is 13 μm² per μm³ and ε is −3.4 + 4.2i for the polarisation that absorbs most. By 5 eV that cross-section has risen further, to 48. The sphere's plasmon needs ε₁ near −3.5 and a small ε₂.", "From 0.41 eV to 0.74 eV the crystal is hyperbolic: ε₁ is negative for one polarisation and positive for another, and in both larger in size than ε₂. The loss matters least at 0.51 eV, where ε is −29 + 8.3i across c and 11 + 2.0i along c. Its lower end is set by the positive ε₁, and just beyond it ε is 4.0 + 4.1i along c. Its upper end is set by the negative ε₁, and just beyond it ε is −4.0 + 4.2i across c.", "The remaining notes are on the crystal's structure and ground state.", "The crystal lies 64 meV per atom above another structure of this formula, one built by analogy with a form of Tm₂SbTe, in space group R-3m."]}, "run_times": {"this_property": ["r²SCAN+rVV10 single point with independent-particle optics (4 atoms, 500 k-points, 70 bands, k·p interpolation between the k-points): 54 s on 4 vCPUs (Intel Xeon)."]}}